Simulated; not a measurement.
{"formula": "InSb", "space_group": "F-43m", "property": "a calculation that gave no result", "of": {"calculation": "an absorption spectrum with spin–orbit coupling", "settings": {"gap": "HSE06", "wavelength": 589, "thickness": 500}}, "method": {"name": "an absorption spectrum with spin–orbit coupling, for the crystal as relaxed in r²SCAN+rVV10", "program": "dft"}, "notes": ["The remaining notes are on the crystal's structure and ground state.", "The ground state's two gaps alone don't show whether spin–orbit coupling has inverted the bands.", "With spin–orbit coupling a gap in r²SCAN+rVV10 is usually too narrow, unless the bands are inverted, so it needn't be nearer the real one than the gap without."], "caution": "The crystal's structure or ground state is in some doubt; see the notes after the results.", "structure": {"cell": {"a": 6.522}, "sites": [["In", "4a", 0, 0, 0], ["Sb", "4c", 0.25, 0.25, 0.25]], "relaxed_in": "r²SCAN+rVV10", "starting_structure": "a measured one from the Crystallography Open Database"}, "ground_state": {"method": "r²SCAN+rVV10", "program": "dft", "energy_above_hull_meV_per_atom": 0, "magnetic_order": "none"}, "notes_on_the_results": {"notes": ["With spin–orbit coupling r²SCAN's bands have no gap, against 0.12 eV without it, and a metal's spectrum with the coupling hasn't been set up here.", "The remaining notes are on the crystal's structure and ground state.", "In r²SCAN+rVV10, a gap as narrow as this crystal's is often half the real one, or less."]}, "run_times": {"this_calculation": ["r²SCAN single point, 2 runs (2 atoms): 2 s (5×5×5 k-mesh) and 2 s (8×8×8 k-mesh) on 4 vCPUs (Intel Xeon).", "r²SCAN single point with band energies, 3 runs (2 atoms, 7×7×7 k-mesh): from 2 s (bands at 2 k-points) to 3 s (bands at 72 k-points) on 4 vCPUs (Intel Xeon), summing to 7 s.", "r²SCAN+SOC single point with band energies (2 atoms, 6×6×6 k-mesh, with a search for the band edges): 9 s on 4 vCPUs (Intel Xeon).", "Together these used 80 vCPU-seconds."]}}